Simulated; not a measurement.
{"formula": "Al2SbO6", "space_group": "P4_2/mnm", "property": "magnetic moments under pressure", "method": {"name": "r²SCAN, from cells of slightly less and more volume with the shape and atoms relaxed, at 0 K", "program": "dft", "known_error": "In our tests of r²SCAN on three strongly magnetic metals, the net moment's fall with pressure was within 12% of the measured one in two of them, but three times too small in YFe₂, and in 29 crystals whose d ln m/d ln V was 1 or more, another meta-GGA found no magnetic order in half, and typically differed by a factor of two in the rest."}, "notes": ["The values leave out spin–orbit coupling.", "The remaining notes are on the crystal's structure and ground state.", "r²SCAN can give a metal moments that are too large, or that the real one lacks, and can choose the wrong order."], "caution": "The crystal's structure or ground state is in some doubt; see the notes after the results.", "values": {"log_moment_slope_with_log_volume": 0.47, "hydrostatic_bulk_modulus_GPa": 218}, "structure": {"cell": {"a": 4.488, "c": 8.794}, "sites": [["Al", "4e", 0, 0, 0.3355], ["Sb", "2a", 0, 0, 0], ["O", "4f", 0.3102, 0.3102, 0], ["O", "8j", 0.3, 0.3, 0.3267]], "relaxed_in": "r²SCAN", "starting_structure": "a calculated one from the Alexandria database"}, "ground_state": {"method": "r²SCAN", "program": "dft", "energy_above_hull_meV_per_atom": 108, "magnetic_order": "ferromagnetic", "kind_of_order_is_decided_in_this_method": false}, "notes_on_the_results": {"notes": ["With 2% less and more volume (steps of 0.02 in ln V), and the shape and atoms relaxed, in the same magnetic order, the pressure changes by +4.56 and −4.16 GPa, which is a bulk modulus of 218 GPa. Each 1% of volume changes a by 0.37% and c by 0.26%.", "The integral of the spin density's size, which is 0.11 μB per atom, changes by −0.91% when squeezed and by +0.99% when stretched, so d ln m/d ln V is 0.47. The net moment changes by −0.005 and +0.006 μB per formula unit.", "The remaining notes are on the crystal's structure and ground state.", "The magnetic order is undecided, since a rougher run with opposed spins, which are slight within the atomic spheres, ended near or below parallel spins and wasn't followed up.", "The crystal's carriers and moments are those of holes in its anions' p bands. A functional without exact exchange spreads such holes too far, and so can a hybrid on the same symmetric structure. A real crystal would probably trap them, on single anions or in bonds between two, and not be a magnetic metal."]}, "run_times": {"this_property": ["r²SCAN relaxation in a fixed cell, 5 runs (18 atoms, 486 k-points, spin-polarised): from 15 s (1 step) to 23 s (3 steps) on 16 vCPUs (AMD EPYC), summing to 98 s."]}}